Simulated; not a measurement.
{"formula": "LaBiO2Te", "space_group": "I4mm", "property": "Seebeck coefficient against doping and temperature", "of": {"carriers": "electrons"}, "method": {"name": "Boltzmann equation at a constant relaxation time, on HSE06's bands with spin–orbit coupling, as our own script fitted them to its levels and r²SCAN's", "program": "The DFT code and BoltzTraP2 26.3.1", "known_error": "In our tests on 16 doped crystals with gaps under 1 eV in r²SCAN, it missed 66 measured coefficients by 20 μV/K in the median, and nine in ten by under 70."}, "notes": ["BoltzTraP2 interpolated the bands from 436 k-points that symmetry leaves distinct, and misses further points near the edges by about 1 meV.", "Each mass is that of one parabolic band with as many electrons and the same conductivity or Seebeck coefficient. Those are of the electrons alone, and count the undoped crystal's own among them.", "The values without an axis are for grains of all orientations side by side.", "While one sign of carrier conducts, the coefficient depends on how the relaxation time changes with energy, and not on its length. The second set of values has scattering in proportion to the density of states, which in doped crystals missed measurements by more, nearly always falling short, and sometimes had the wrong sign.", "Doping only moves the Fermi level in the static crystal's bands, which is crude at 10²¹ per cm³. Phonon drag and polarons are left out, and whether the crystal can be so doped or so heated isn't calculated.", "The remaining notes are on the crystal's structure and ground state.", "Without spin–orbit coupling, the gap in r²SCAN of a compound of Pb, Bi or Po can be far wider than the real one, as it is in PbTe and Bi₂Te₃.", "With spin–orbit coupling a gap in r²SCAN is usually too narrow, so it needn't be nearer the real one than the gap without."], "caution": "Some of these results are doubtful; see the notes after them.", "structure": {"cell": {"a": 4.068, "c": 12.886}, "sites": [["La", "2a", 0, 0, 0], ["Bi", "2a", 0, 0, 0.3128], ["O", "4b", 0, 0.5, 0.4005], ["Te", "2a", 0, 0, 0.6516]], "relaxed_in": "r²SCAN", "starting_structure": "a calculated one from the Open Quantum Materials Database"}, "values": {"net_doping_per_cm3": [1e+18, 1e+19, 1e+20, 1e+21], "seebeck_coefficient_microvolt_per_K": {"300 K": [-336, -154, -72, -34], "600 K": [-457, -269, -147, -65], "900 K": [-501, -369, -210, -91]}, "seebeck_coefficient_with_scattering_by_density_of_states_microvolt_per_K": {"300 K": [-287, -108, 27, -3], "600 K": [-372, -180, -18, -1], "900 K": [-435, -247, -71, -3]}, "seebeck_coefficient_by_axis_microvolt_per_K": {"a": {"300 K": [-336, -154, -65, -31], "600 K": [-451, -262, -135, -61], "900 K": [-482, -358, -198, -88]}, "c": {"300 K": [-338, -159, -128, -41], "600 K": [-513, -331, -221, -76], "900 K": [-628, -444, -272, -100]}}, "conductivity_over_relaxation_time_1e18_per_ohm_m_s": {"300 K": [0.11, 1.1, 8.0, 40], "600 K": [0.094, 0.9, 6.8, 36], "900 K": [0.075, 0.66, 5.6, 33]}, "conductivity_over_relaxation_time_by_axis_1e18_per_ohm_m_s": {"a": {"300 K": [0.16, 1.5, 11, 44], "600 K": [0.13, 1.2, 8.8, 41], "900 K": [0.098, 0.86, 7.0, 38]}, "c": {"300 K": [0.027, 0.27, 2.6, 31], "600 K": [0.027, 0.27, 2.8, 28], "900 K": [0.029, 0.27, 2.8, 25]}}, "undoped_seebeck_coefficient_microvolt_per_K": {"600 K": -275, "900 K": -106}, "undoped_seebeck_coefficient_with_scattering_by_density_of_states_microvolt_per_K": {"600 K": -809, "900 K": -521}, "undoped_seebeck_coefficient_by_axis_microvolt_per_K": {"a": {"600 K": -231, "900 K": -49}, "c": {"600 K": -865, "900 K": -685}}, "undoped_conductivity_over_relaxation_time_1e18_per_ohm_m_s": {"600 K": 0.00064, "900 K": 0.029}, "undoped_conductivity_over_relaxation_time_by_axis_1e18_per_ohm_m_s": {"a": {"600 K": 0.00089, "900 K": 0.04}, "c": {"600 K": 0.00013, "900 K": 0.0078}}, "undoped_carriers_of_each_sign_per_cm3": {"600 K": 4700000000000000.0, "900 K": 2.7e+17}, "fermi_level_above_the_conduction_band_bottom_eV": {"300 K": [-0.04, 0.04, 0.2, 0.39], "600 K": [-0.14, -0.01, 0.16, 0.38], "900 K": [-0.28, -0.11, 0.1, 0.36]}, "conductivity_mass_in_electron_masses": {"300 K": [0.25, 0.26, 0.35, 0.71], "600 K": [0.3, 0.31, 0.41, 0.77], "900 K": [0.41, 0.43, 0.51, 0.84]}, "seebeck_mass_in_electron_masses": {"300 K": [0.29, 0.29, 0.53, 1.1], "600 K": [0.38, 0.4, 0.64, 1.1], "900 K": [0.57, 0.59, 0.75, 1.1]}, "highest_power_factor_over_relaxation_time_1e10_W_per_m_K2_s": {"300 K": 8.9, "600 K": 22, "900 K": 33}, "doping_at_that_power_factor_per_cm3": {"300 K": 4e+20, "600 K": 4e+20, "900 K": 4e+20}, "seebeck_coefficient_at_that_power_factor_microvolt_per_K": {"300 K": -67, "600 K": -106, "900 K": -134}, "with_a_coefficient_of_at_least_100_microvolt_per_K": {"highest_power_factor_over_relaxation_time_1e10_W_per_m_K2_s": {"300 K": 2.6}, "doping_at_that_power_factor_per_cm3": {"300 K": 1e+19}, "seebeck_coefficient_at_that_power_factor_microvolt_per_K": {"300 K": -129}}, "gap_of_these_bands_eV": 1.01}, "ground_state": {"method": "r²SCAN", "program": "dft", "energy_above_hull_meV_per_atom": 51, "magnetic_order": "none"}, "notes_on_the_results": {"notes": ["The bands are r²SCAN's, corrected by a fit to HSE06's own levels at 55 k-points. Near the edges the fit misses a point that is left out of it by about 1 meV, on average.", "The bands have a gap of 1.01 eV, against a gap of 0.76 eV in r²SCAN with spin–orbit coupling. HSE06 places f bands only roughly, so these results would be unreliable if the narrow f bands of La lay near a band edge, which this calculation doesn't tell.", "Within 0.3 eV of their bottom, the conduction bands have minima at the zone-boundary point k = (0, 0, 1) (one valley), at a point near k = (0.24, 0.24, 0) (4 valleys, in one spin–orbit branch, 0.22 eV higher) and at a point near k = (0.25, 0, 0) (4 valleys, in one spin–orbit branch, 0.27 eV higher). Here k is in the reciprocal axes of the conventional cell. Valleys with a barrier of under 15 meV between them count as one. Where the coupling parts the spins, a valley that is named for a point may lie beside it.", "The undoped crystal's own electrons and holes change the coefficient by 10 μV/K or more up to 10¹⁸ per cm³ at 900 K, and the second set's often at heavier doping and lower temperature too. Those values hang on the gap, and on giving electrons and holes the same relaxation time.", "The undoped values hang on the gap, and the coefficient above all on the assumption that electrons and holes have the same relaxation time. At 600 K they hold only for a perfect crystal, since a real one's defects can outnumber so few carriers. At 600 K the coefficient can be tens of μV/K off, since the sums count no state over 18 kT from the Fermi level. At 300 K the gap is too wide for the sums to give them.", "The highest power factor is sought among the dopings of 10¹⁷ to 10²¹ per cm³ that give the coefficient the carriers' own sign, and leave the Fermi level within 0.5 eV of the gap. At 300 K its coefficient is under 100 μV/K in size, so the carriers' own conduction of heat would leave a poor thermoelectric."]}, "run_times": {"this_property": ["r²SCAN+SOC single point with band energies, 6 runs (5 atoms, 100 k-points): from 13 s (bands at 11 k-points) to 31 s (bands at 48 k-points) on 4 vCPUs (Intel Xeon), summing to 1.9 min.", "r²SCAN+SOC single point with band energies, 3 runs (5 atoms, 100 k-points): from 15 s (bands at 127 k-points) to 33 s (bands at 145 k-points) on 16 vCPUs (Intel Xeon), summing to 63 s.", "Gaussian-process model of a hybrid's correction to the bands, 3 runs: 2 s each on 4 vCPUs (AMD EPYC), summing to 6 s.", "HSE06+SOC single point with band energies, 2 runs (5 atoms, 75 k-points, light settings): 54 s (bands at 24 k-points) and 78 s (bands at 19 k-points) on 16 vCPUs.", "BoltzTraP2, band interpolation and Boltzmann transport (5 atoms, 6 bands, 436 irreducible k-points): 22 s on 4 vCPUs (AMD EPYC).", "BoltzTraP2, band interpolation and search for valleys (5 atoms, 6 bands, 436 irreducible k-points): 19 s on 4 vCPUs (AMD EPYC).", "Together these used 63 vCPU-minutes."]}}